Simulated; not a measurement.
{"formula": "BaCo2As2", "space_group": "I4/mmm", "property": "magnetocrystalline anisotropy and orbital moments", "method": {"name": "r²SCAN with spin–orbit coupling, in the projected form, by second variation, summed by tetrahedra", "program": "dft", "known_error": "On 20 ferromagnetic metals in our tests, given their measured structures and orders, it had the measured easy direction for 16 and the anisotropy constant within a factor of two for 10, but another order can reverse its sign. r²SCAN has no unique form for spins that can tilt. On 60 random magnets with small cells, in the DFT code but with smearing, older PAW data and coarser k-meshes, the spin–orbit part in its multicollinear form, which we trust less, differed from the projected form's by a median of 21%, and had the other sign for 6. In the projected form, second variation came within 10% of self-consistent runs for 56 of the 58 of those that had both."}, "notes": ["In the calculated order, spins are opposed in half of the Co–Co pairs at 2.80 Å and in all at 3.95 Å. The real crystal's pattern can be another.", "The anisotropy is for 0 K, and includes the dipolar energy. We haven't tested the orbital moments against measurements.", "The remaining notes are on the crystal's structure and ground state.", "r²SCAN can give a metal moments that are too large, or that the real one lacks, and can choose the wrong order."], "caution": "The crystal's structure or ground state is in some doubt; see the notes after the results.", "structure": {"cell": {"a": 3.954, "c": 12.639}, "sites": [["Ba", "2a", 0, 0, 0], ["Co", "4d", 0, 0.5, 0.25], ["As", "4e", 0, 0, 0.3467]], "relaxed_in": "r²SCAN", "starting_structure": "a calculated one from the Materials Project"}, "values": {"anisotropy_constant_MJ_per_m3": 1.07, "anisotropy_energy_meV_per_magnetic_atom": 0.33, "easy_axis": "[1 −1 0]", "hard_axis": "c", "direction_is_clear_of_the_k_point_error": true, "orbital_moments_μB": {"spins along [1 −1 0]": {"Co": 0.078}, "spins along [110]": {"Co": 0.051}}}, "ground_state": {"method": "r²SCAN", "program": "dft", "energy_above_hull_meV_per_atom": 0, "magnetic_order": "antiferromagnetic"}, "notes_on_the_results": {"notes": ["Spin–orbit coupling is added to the collinear state by second variation. In r²SCAN the spin moments within atomic spheres are Co ±1.14 μB.", "The easiest direction is [1 −1 0]. Spins along [110] cost 0.329 meV per magnetic atom more, and along c, the hardest, 0.361. The barrier between the first two is K = 1.07 MJ/m³, to within about 0.04 from the k-points and how they are summed. The order has less symmetry than the crystal, and this is for the domain whose spins are reversed by the shortest step along [1 −1 1] and kept by that along [111].", "In meV per magnetic atom, the energy along [110] less that along [1 −1 0] is made of +0.334 from spin–orbit coupling in second variation with smearing, −0.020 from removing the smearing and +0.015 from the dipolar fields between the atoms (without a sample's shape). Half the change in each element's spin–orbit energy is Ba +0.031, Co +0.292, As +0.005. That splits what two elements cause together equally between them, and would add up to the first part if second order were exact.", "Orbital moments are means over a site's atoms, projected on orthogonalised (Löwdin) atomic orbitals, in second variation, and positive where parallel to the atom's spin.", "The dipolar part is summed over the spin density of the run without spin–orbit coupling. It leaves out each atom's field on itself, taking an atom to be all the points that lie nearest to it. With touching spheres as the atoms, it would be +0.014 meV per magnetic atom, in place of +0.015.", "In its projected form, r²SCAN sees the spin density only along the direction that is being tested, so a tilt of the spins away from that direction has no exchange field.", "The finest k-mesh has 2,400 points. The directions' energies are summed on it by tetrahedra, which have no smearing but converge more slowly with the k-mesh. The density, the spin and orbital moments and the elements' shares have a Gaussian smearing of 0.1 eV. The PAW data and the cutoff, of 561 eV, are the defaults of the DFT code.", "The remaining notes are on the crystal's structure and ground state.", "In its magnetic order, a distortion strains the crystal by up to 1.5%, which is averaged out in the structure that is given."]}, "run_times": {"this_property": ["r²SCAN single point (10 atoms, 300 k-points, spin-polarised): 12 s on 8 vCPUs (Intel Xeon).", "NumPy and SciPy, dipolar sum over the spin density: 3 s on 8 vCPUs (Intel Xeon).", "r²SCAN single point with force-theorem magnetic anisotropy, continued from the converged state (10 atoms, 300 k-points, 2,400-point k-mesh for the non-self-consistent bands, spin-polarised): 3.4 min on 8 vCPUs (Intel Xeon).", "Together these used 29 vCPU-minutes."]}}